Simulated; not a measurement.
{"what": "One He atom of 8 eV hits bare W(100), along the normal, as an ion from a plasma would", "aimed_at": "point 10 of an evenly scattered sequence", "series": "Other records change one of the energy, the projectile, the angle, the aim and the surface.", "method": "Born–Oppenheimer dynamics on r²SCAN forces from plane-wave PAW DFT in VASP, at a cutoff of 400 eV, with the PAW files W_sv_GW and He_GW, one k-point off Γ, Gaussian smearing of 0.2 eV and no dipole correction. Our script moved the atoms by velocity Verlet, with a varying time step. The slab was relaxed in r²SCAN, to forces of 0.04 eV/Å, and starts at rest, with no thermal or zero-point motion. The He arrives as a neutral atom with 8 eV far from the surface, and stands for an ion that has been neutralised on its way in. The atoms at the slab's back are on weak springs, with friction and a mass of at least 16 daltons, so that they take up the shock as a deep solid would. Atoms over 3.6 Å to the side of the first contact have a weaker friction, which takes up what would have spread sideways, unless the projectile has touched them or they're off their sites. Spin-polarised states are tried as atoms come loose, but only for H and for those with two or more unpaired electrons when free, and not always for fast ones, which can be taken out from 1 Å beyond a bond's length. If a trial's state is lower, and the atom or group that gains the moment is loose, that gets the difference back as motion, having been pulled back by too high a state. Otherwise the difference is lost. Whatever comes clear of the slab is taken out of the cell, and its energy is corrected for the rest of its way by calculating it and the slab apart. The run ends 60 fs after the last atom had 1 eV or was on its way out, or at a limit of time or steps. It goes on for up to 510 fs after the hardest collision while a halogen, or a projectile heavier than He, is driven in and most of the energy is potential, since it may then rebound. If a bond has changed, an atom other than H is over 2 Å from its place, or the slab has gained or lost an atom, it's then relaxed with its back held, which is a sudden quench.", "surface": "The slab was cut from the bulk crystal, with 7 atomic layers. The lowest 2 are held at the bulk's places. The cell is narrower than the usual one, in which the electrons converged too slowly. That should matter little, since He of this energy hardly moves W. For this impact it was thickened by 1.6 Å of its crystal. The cell is W₆₄, over 80 Å², and 11.1 Å thick. Here only 8 atoms count as its back, and the rest are free. In r²SCAN its top layer relaxed into the c(2×2) zigzag, with its atoms 0.28 Å to either side of their ideal places.", "known_errors": "This is one trajectory, and no yield or mean. The first collision changes smoothly with the aim and the energy, but what leaves and what damage stays can change wholly with a shift of a few tenths of an Å, as a real surface's vibrations would bring. The surface is undamaged, where one under a plasma is soon disordered. The electrons stay in their ground state, so an ion's neutralisation energy and any heating of the electrons are left out. The usual cells' sizes and frictions were tested with the learned potential NEP89 and a ZBL repulsion, on 780 impacts of Ar at 25 to 75 eV on 13 surfaces, against cells of about 800 to 1,500 atoms, which for the amorphous ones were wider but no deeper. The projectile's fate was the same in 97%, and the energy that it kept differed by a mean 0.4% of the impact's. Where either cell lost an atom off its top, both lost as many in about 70%. The counts of broken bonds differed by 28% of their mean. In r²SCAN this method passed our check against measured scattering and trapping of noble gases on Pt and W, which doesn't test damage or sputtering. For Xe of 4 to 14 eV on Pt(111), the 89 of 96 trajectories that left at the measured angles lost a mean 47% of their energy, against 53% measured at 800 K (Rettner, Barker and Bethune, Phys. Rev. Lett. 67, 2183 (1991), read off a later replot). Their mean error was 11% of the loss, and 34% of its larger changes, of which 94% had the right sign. That met the mark that we had set beforehand. Of He atoms of 8, 15 and 25 eV on W(100), in a narrower cell of 64 atoms with the c(2×2) reconstruction, 0 of 32, 4 of 32, 9 of 32 weren't reflected, which a thin slab and a short run overstate, against 1%, 6%, 20% measured (van Gorkum and Kornelsen, Radiat. Eff. 52, 25 (1980)). That met the mark that we had set beforehand.", "doubts": ["Some of these results are doubtful; see the notes after them."], "depths": "Depths count down from the host's top, which is the highest atom of its own elements in the slab at rest, outside any loose molecule, and are negative above that. Bonds are judged by distance.", "first_atoms_near_the_line_of_flight_in_r²SCAN": [{"atom": "W", "depth_Å": 0.0, "off_the_line_by_Å": 0.55, "bonded_to": "9 W", "its_shortest_bond_Å": 2.49, "Bader_charge_e": -0.11}, {"atom": "W", "depth_Å": 1.5, "off_the_line_by_Å": 1.49, "bonded_to": "13 W", "its_shortest_bond_Å": 2.49, "Bader_charge_e": 0.07}, {"atom": "W", "depth_Å": 3.1, "off_the_line_by_Å": 0.81, "bonded_to": "14 W", "its_shortest_bond_Å": 2.72, "Bader_charge_e": 0.02}, {"atom": "W", "depth_Å": 4.66, "off_the_line_by_Å": 1.46, "bonded_to": "14 W", "its_shortest_bond_Å": 2.72, "Bader_charge_e": 0.03}], "outcome_in_r²SCAN": "The He is reflected, and keeps 7.57 eV (94.7% of its energy). Nothing else leaves within 100 fs. No bond is left broken or new.", "the_trajectory_in_r²SCAN": {"fs": 100, "steps": 68, "the_projectile's_greatest_depth_Å": -1.08, "its_closest_approaches_Å": {"W": 1.26}, "what_came_clear": [{"what": "He", "through": "the top", "clear_after_fs": 37, "kinetic_energy_far_away_eV": 7.57, "degrees_from_the_normal": 47, "turned_by_degrees": 133, "cost_of_the_rest_of_its_way_when_taken_out_eV": -0.01}], "greatest_kinetic_energy_of_one_of_the_slab's_atoms_eV": {"W": {"in_the_trajectory": 0.44, "from_a_head-on_collision_of_two_free_atoms": 0.67}}, "where_the_energy_is_at_the_end_eV": {"the_motion_of_all_that_left": 7.57, "the_motion_of_all_that_stayed": 0.12, "potential_energy": 0.35, "taken_up_by_friction": 0.01, "lost_by_the_total's_error": -0.05}, "some_steps": {"columns": ["fs", "the projectile's depth, Å", "its kinetic energy, eV", "its nearest atom, Å", "the slab's kinetic energy, eV", "the potential energy, eV"], "rows": [[0.7, -3.47, 7.97, "W 3.52", 0.0, 0.03], [4.0, -2.82, 7.9, "W 2.88", 0.0, 0.1], [7.3, -2.17, 7.74, "W 2.24", 0.0, 0.27], [10.7, -1.52, 6.72, "W 1.62", 0.0, 1.28], [14.4, -1.08, 1.11, "W 1.26", 0.14, 6.85], [16.5, -1.17, 4.64, "W 1.46", 0.37, 3.0], [20.4, -1.57, 6.7, "W 2.13", 0.44, 0.93], [24.0, -1.99, 7.13, "W 2.61", 0.45, 0.49], [27.4, -2.43, 7.4, "W 2.95", 0.44, 0.23], [30.9, -2.87, 7.51, "W 3.38", 0.42, 0.13], [34.3, -3.31, 7.55, "W 3.67", 0.39, 0.11], [76.1, null, null, null, 0.11, 0.36]]}}, "the_hardest_collision": {"about": "The step with the greatest force on the projectile, before anything had left. Its potential energy counts from the slab at rest and the projectile far away, and is a single point in each method on r²SCAN's structures. ", "fs": 14.4, "depth_Å": -1.08, "nearest_atom": "W", "distance_Å": 1.26, "r²SCAN_force_eV_per_Å": 31.1, "the_projectile's_kinetic_energy_eV": 1.11, "potential_energy_eV": {"r²SCAN": 6.84, "r²SCAN+rVV10": 6.81, "PBEsol": 6.52, "RPBE": 7.2}, "the_methods'_spread": "0.68 eV, which is 9% of the impact's energy"}, "starting_structure": {"about": "36 atoms at and beneath the first contact, relaxed in r²SCAN. All places are in Cartesian Å, with x and y from the aim, and z from the host's top. The line of flight crosses x = y = 0 at z = 2.00.", "cell": [[0.0, 8.942, 0.0], [-8.942, -4.471, 0.0], [0.0, 0.0, 25.1]], "atoms": ["W 0.19 -0.52 0.00", "W -2.02 1.16 0.00", "W 2.45 1.16 0.00", "W -2.02 -3.31 0.00", "W 0.19 3.95 0.00", "W 2.46 -3.31 0.00", "W -4.28 -0.51 0.00", "W 4.66 -0.52 0.00", "W 0.21 1.48 -1.50", "W -2.03 -0.83 -1.50", "W 2.44 -0.83 -1.50", "W 0.20 -2.99 -1.50", "W -2.03 3.64 -1.50", "W 2.45 3.64 -1.50", "W -4.27 1.48 -1.50", "W 4.68 1.48 -1.50", "W 0.21 -0.78 -3.10", "W -2.02 1.43 -3.10", "W 2.45 1.43 -3.10", "W -2.02 -3.05 -3.10", "W 0.21 3.69 -3.10", "W 2.45 -3.04 -3.10", "W -4.26 -0.78 -3.10", "W 4.68 -0.78 -3.10", "W 0.21 1.45 -4.66", "W -2.02 -0.79 -4.66", "W 2.45 -0.79 -4.66", "W 0.21 -3.03 -4.66", "W -2.02 3.68 -4.66", "W 2.45 3.68 -4.66", "W -4.26 1.45 -4.66", "W 4.68 1.45 -4.66", "W 0.22 -0.79 -6.27", "W -2.02 1.44 -6.27", "W 2.45 1.44 -6.27", "W -2.02 -3.03 -6.27"]}, "notes_on_the_results": {"doubts": ["The total energy's final error, of 0.05 eV (under 1% of the impact's energy), is over a tenth of the little that the projectile lost."]}, "run_times": ["r²SCAN relaxation in VASP, 3 runs (64 atoms): 2,251 to 3,655 s each on 32 vCPUs (AMD EPYC).", "single points of a free atom or molecule in VASP, in several spin states (r²SCAN) (1 atoms): 33 s on 16 vCPUs (AMD EPYC).", "a leg of a r²SCAN trajectory in VASP (65 atoms): 4,133 s on 32 vCPUs (AMD EPYC).", "single points in VASP (r²SCAN, r²SCAN+rVV10, PBEsol, RPBE), 2 runs (64 to 65 atoms): 919 to 1,292 s each on 32 vCPUs (Intel Xeon).", "single points of a free atom or molecule in VASP, in several spin states (r²SCAN, r²SCAN+rVV10, PBEsol, RPBE) (1 atoms): 79 s on 16 vCPUs (AMD EPYC).", "r²SCAN single point in VASP, with Bader's charges by critic2 (64 atoms): 726 s on 32 vCPUs (Intel Xeon)."]}